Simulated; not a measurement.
{"material": "monolayer SnSe on TiN(100)", "family": "contacts to monolayer semiconductors", "design": {"channel": "SnSe", "contact": "TiN", "face": null}, "system": "monolayer SnSe on TiN(100)", "channel": "SnSe", "contact": "TiN", "contact_structure": "rock salt", "contact_face": "(100)", "method": "One unstrained sheet on a slab of the contact, relaxed in r²SCAN+rVV10 by our DFT code, with 0.1 eV of Gaussian smearing, from a structure that the learned potential PET-MAD had chosen and relaxed. The free sheet's HSE06 band edges, with spin–orbit shifts from r²SCAN in VASP, are placed by the electrostatic potential at the sheet's innermost atoms. The values are the cells' weighted mean.", "check_against_measurements": {"summary": "Against published spectra of 18 monolayers on clean conductors (such as those of Bruix et al.), hole barriers were 0.20 eV off (root mean square, and 0.64 at worst), and the change from one channel to another 0.13 eV off, while three monolayer transistors' electron barriers (Xing et al. and Liu et al.) were 0.16 to 0.63 eV under the calculated ones. The change from one contact to another is much less sure: in those spectra it was 0.23 eV off, no better than predicting no change (0.20), and in devices, mostly of thicker flakes that were calculated as one sheet, it was 0.34 eV off against 0.42, a gain that rests on one laboratory's series, with only 5 of 14 large calculated changes measured at half their size or more. One more measured contact gave no result, as its relaxation didn't settle. A later comparison, with one spectrum each of MoSSe, WSSe, PtTe₂, phosphorene, arsenene and PbI₂ (such as that of Sakano et al.), was worse: their hole barriers were 0.38 eV off (0.73 for phosphorene), and a change of channel 0.41 eV, against 0.73 for predicting none. Beyond those, only the dichalcogenides of Mo and W, PtSe₂, InSe and GaSe were compared. The other properties, the metallic compounds and most of the other contacts weren't.", "properties": {"electron barrier": {"bar": "missed, with an error of 0.23 eV in a change of contact in spectra, against 0.20 for predicting no change, though it met the bar in devices and, over all the spectra, for a change of channel", "least_change_taken_as_resolved": "0.45 eV"}, "hole barrier": {"bar": "missed, with an error of 0.23 eV in a change of contact in spectra, against 0.20 for predicting no change, though it met the bar in devices and, over all the spectra, for a change of channel", "least_change_taken_as_resolved": "0.45 eV"}}, "failed": {"a barrier's change between two contacts, against spectra": "an error in a change of 0.23 eV, against a bar of 0.40 and 0.20 for predicting no change, though it beat that against devices"}}, "limits": "This is an ideal, clean and static contact to an undoped sheet, unlike a metal that is evaporated straight onto one. The free sheet's edges are moved rigidly, which leaves out the contact's screening of the gap and the mixing of their states. Barriers read from transistors can be far lower. Only pure Fe, Co and Ni have spin, and no charge density wave is looked for, though a contact's free top layer can relax into one. The sheet can shift one thin slab's work function by up to about 0.3 eV.", "caution": "Some of these results are doubtful; see the notes after them.", "definitions": "The electron barrier is the sheet's conduction edge less the Fermi level, and the hole barrier the Fermi level less its valence edge. The spacing is between the two facing planes of atoms. The work of separation parts the two without letting either relax.", "free_sheet": {"structure": "puckered", "lattice_A": [4.163, 4.5], "ionisation_energy_eV": 4.752, "electron_affinity_eV": 3.206}, "values": {"electron_barrier_eV": 0.039, "hole_barrier_eV": 1.506, "work_function_of_slab_underside_eV": 2.827, "vacuum_level_change_on_adding_sheet_eV": 0.496, "rigid_work_of_separation_J_per_m2": 1.016, "spacing_between_outer_planes_A": 2.829}, "cells": [{"contact_thickness": "5 planes", "contact_strains": [0.0235, -0.0428], "area_A2": 131.15, "weight": 0.5, "values": {"electron_barrier_eV": 0.033, "hole_barrier_eV": 1.512, "work_function_of_slab_underside_eV": 2.811, "vacuum_level_change_on_adding_sheet_eV": 0.497, "rigid_work_of_separation_J_per_m2": 1.03, "spacing_between_outer_planes_A": 2.821}, "largest_force_eV_per_A": 0.034, "structure_from_learned_potential": {"cell_A": [[4.163, 0.0, 0.0], [0.0, 31.502, 0.0], [0.0, 0.0, 28.47]], "symbols": ["Sn", "Sn", "Se", "Se", "Sn", "Sn", "Se", "Se", "Sn", "Sn", "Se", "Se", "Sn", "Sn", "Se", "Se", "Sn", "Sn", "Se", "Se", "Sn", "Sn", "Se", "Se", "Sn", "Sn", "Se", "Se", "Ti", "Ti", "Ti", "Ti", "Ti", "Ti", "Ti", "Ti", "Ti", "Ti", "Ti", "Ti", "Ti", "Ti", "Ti", "N", "N", "N", "N", "N", "N", "N", "N", "N", "N", "N", "N", "N", "N", "N", "Ti", "Ti", "Ti", "Ti", "Ti", "Ti", "Ti", "Ti", "Ti", "Ti", "Ti", "Ti", "Ti", "Ti", "Ti", "N", "N", "N", "N", "N", "N", "N", "N", "N", "N", "N", "N", "N", "N", "N", "Ti", "Ti", "Ti", "Ti", "Ti", "Ti", "Ti", "Ti", "Ti", "Ti", "Ti", "Ti", "Ti", "Ti", "Ti", "N", "N", "N", "N", "N", "N", "N", "N", "N", "N", "N", "N", "N", "N", "N", "Ti", "Ti", "Ti", "Ti", "Ti", "Ti", "Ti", "Ti", "Ti", "Ti", "Ti", "Ti", "Ti", "Ti", "Ti", "N", "N", "N", "N", "N", "N", "N", "N", "N", "N", "N", "N", "N", "N", "N", "Ti", "Ti", "Ti", "Ti", "Ti", "Ti", "Ti", "Ti", "Ti", "Ti", "Ti", "Ti", "Ti", "Ti", "Ti", "N", "N", "N", "N", "N", "N", "N", "N", "N", "N", "N", "N", "N", "N", "N"], "positions_A": [[2.766, 20.623, 18.498], [4.768, 22.815, 21.417], [2.692, 20.937, 21.188], [4.714, 23.114, 18.686], [2.644, 25.004, 18.507], [4.641, 27.204, 21.421], [2.573, 25.321, 21.2], [4.584, 27.493, 18.697], [2.529, 29.409, 18.532], [4.55, 31.631, 21.436], [2.488, 29.736, 21.222], [4.518, 31.94, 18.725], [2.481, 33.885, 18.569], [4.588, 36.156, 21.47], [2.514, 34.253, 21.249], [4.634, 36.53, 18.776], [2.626, 38.497, 18.625], [4.815, 40.852, 21.43], [2.706, 38.939, 21.27], [4.888, 41.242, 18.721], [2.857, 43.177, 18.577], [4.923, 45.454, 21.396], [2.822, 43.557, 21.239], [4.937, 45.814, 18.664], [2.864, 47.704, 18.513], [4.879, 49.917, 21.4], [2.794, 48.036, 21.193], [4.848, 50.246, 18.665], [3.894, 4.206, 15.476], [1.951, 2.113, 15.466], [0.01, 0.012, 15.493], [3.606, 8.394, 15.47], [1.668, 6.303, 15.464], [3.319, 12.588, 15.473], [1.38, 10.488, 15.473], [3.044, 16.794, 15.475], [1.103, 14.684, 15.496], [2.772, 21.003, 15.476], [0.83, 18.892, 15.505], [2.5, 25.21, 15.474], [0.557, 23.101, 15.504], [2.226, 29.416, 15.472], [0.284, 27.309, 15.501], [4.039, 2.112, 15.609], [2.092, 31.52, 15.607], [0.149, 29.415, 15.611], [3.755, 6.3, 15.596], [1.812, 4.213, 15.597], [3.462, 10.487, 15.597], [1.523, 8.399, 15.587], [3.183, 14.685, 15.606], [1.236, 12.588, 15.596], [2.911, 18.894, 15.609], [0.962, 16.79, 15.604], [2.639, 23.105, 15.609], [0.691, 20.999, 15.608], [2.366, 27.315, 15.609], [0.42, 25.209, 15.61], [1.804, 4.2, 13.453], [4.024, 2.1, 13.453], [2.082, 0.0, 13.453], [1.526, 8.4, 13.453], [3.747, 6.3, 13.453], [1.249, 12.601, 13.453], [3.469, 10.501, 13.453], [0.971, 16.801, 13.453], [3.192, 14.701, 13.453], [0.694, 21.001, 13.453], [2.914, 18.901, 13.453], [0.416, 25.201, 13.453], [2.637, 23.101, 13.453], [0.139, 29.402, 13.453], [2.359, 27.302, 13.453], [1.943, 2.1, 13.454], [0.0, 0.0, 13.454], [2.22, 29.402, 13.454], [1.665, 6.3, 13.454], [3.886, 4.2, 13.454], [1.388, 10.501, 13.454], [3.608, 8.4, 13.454], [1.11, 14.701, 13.454], [3.33, 12.601, 13.454], [0.833, 18.901, 13.454], [3.053, 16.801, 13.454], [0.555, 23.101, 13.454], [2.775, 21.001, 13.454], [0.278, 27.302, 13.454], [2.498, 25.201, 13.454], [3.886, 4.2, 11.324], [1.943, 2.1, 11.324], [0.0, 0.0, 11.324], [3.608, 8.4, 11.324], [1.665, 6.3, 11.324], [3.33, 12.601, 11.324], [1.388, 10.501, 11.324], [3.053, 16.801, 11.324], [1.11, 14.701, 11.324], [2.775, 21.001, 11.324], [0.833, 18.901, 11.324], [2.498, 25.201, 11.324], [0.555, 23.101, 11.324], [2.22, 29.402, 11.324], [0.278, 27.302, 11.324], [4.024, 2.1, 11.32], [2.082, 0.0, 11.32], [0.139, 29.402, 11.32], [3.747, 6.3, 11.32], [1.804, 4.2, 11.32], [3.469, 10.501, 11.32], [1.526, 8.4, 11.32], [3.192, 14.701, 11.32], [1.249, 12.601, 11.32], [2.914, 18.901, 11.32], [0.971, 16.801, 11.32], [2.637, 23.101, 11.32], [0.694, 21.001, 11.32], [2.359, 27.302, 11.32], [0.416, 25.201, 11.32], [1.804, 4.2, 9.2], [4.024, 2.1, 9.2], [2.082, 31.502, 9.2], [1.526, 8.4, 9.2], [3.747, 6.3, 9.2], [1.249, 12.601, 9.2], [3.469, 10.501, 9.2], [0.971, 16.801, 9.2], [3.192, 14.701, 9.2], [0.694, 21.001, 9.2], [2.914, 18.901, 9.2], [0.416, 25.201, 9.2], [2.637, 23.101, 9.2], [0.139, 29.402, 9.2], [2.359, 27.302, 9.2], [1.943, 2.1, 9.195], [0.0, 31.502, 9.195], [2.22, 29.402, 9.195], [1.665, 6.3, 9.195], [3.886, 4.2, 9.195], [1.388, 10.501, 9.195], [3.608, 8.4, 9.195], [1.11, 14.701, 9.195], [3.33, 12.601, 9.195], [0.833, 18.901, 9.195], [3.053, 16.801, 9.195], [0.555, 23.101, 9.195], [2.775, 21.001, 9.195], [0.278, 27.302, 9.195], [2.498, 25.201, 9.195], [3.886, 4.2, 7.192], [1.943, 2.1, 7.192], [4.163, 0.0, 7.192], [3.608, 8.4, 7.192], [1.665, 6.3, 7.192], [3.33, 12.601, 7.192], [1.388, 10.501, 7.192], [3.053, 16.801, 7.192], [1.11, 14.701, 7.192], [2.775, 21.001, 7.192], [0.833, 18.901, 7.192], [2.498, 25.201, 7.192], [0.555, 23.101, 7.192], [2.22, 29.402, 7.192], [0.278, 27.302, 7.192], [4.024, 2.1, 7.0], [2.082, 31.502, 7.0], [0.139, 29.402, 7.0], [3.747, 6.3, 7.0], [1.804, 4.2, 7.0], [3.469, 10.501, 7.0], [1.526, 8.4, 7.0], [3.192, 14.701, 7.0], [1.249, 12.601, 7.0], [2.914, 18.901, 7.0], [0.971, 16.801, 7.0], [2.637, 23.101, 7.0], [0.694, 21.001, 7.0], [2.359, 27.302, 7.0], [0.416, 25.201, 7.0]]}, "structure_after_dft": {"cell_A": [[4.163, 0.0, 0.0], [0.0, 31.502, 0.0], [0.0, 0.0, 28.47]], "symbols": ["Sn", "Sn", "Se", "Se", "Sn", "Sn", "Se", "Se", "Sn", "Sn", "Se", "Se", "Sn", "Sn", "Se", "Se", "Sn", "Sn", "Se", "Se", "Sn", "Sn", "Se", "Se", "Sn", "Sn", "Se", "Se", "Ti", "Ti", "Ti", "Ti", "Ti", "Ti", "Ti", "Ti", "Ti", "Ti", "Ti", "Ti", "Ti", "Ti", "Ti", "N", "N", "N", "N", "N", "N", "N", "N", "N", "N", "N", "N", "N", "N", "N", "Ti", "Ti", "Ti", "Ti", "Ti", "Ti", "Ti", "Ti", "Ti", "Ti", "Ti", "Ti", "Ti", "Ti", "Ti", "N", "N", "N", "N", "N", "N", "N", "N", "N", "N", "N", "N", "N", "N", "N", "Ti", "Ti", "Ti", "Ti", "Ti", "Ti", "Ti", "Ti", "Ti", "Ti", "Ti", "Ti", "Ti", "Ti", "Ti", "N", "N", "N", "N", "N", "N", "N", "N", "N", "N", "N", "N", "N", "N", "N", "Ti", "Ti", "Ti", "Ti", "Ti", "Ti", "Ti", "Ti", "Ti", "Ti", "Ti", "Ti", "Ti", "Ti", "Ti", "N", "N", "N", "N", "N", "N", "N", "N", "N", "N", "N", "N", "N", "N", "N", "Ti", "Ti", "Ti", "Ti", "Ti", "Ti", "Ti", "Ti", "Ti", "Ti", "Ti", "Ti", "Ti", "Ti", "Ti", "N", "N", "N", "N", "N", "N", "N", "N", "N", "N", "N", "N", "N", "N", "N"], "positions_A": [[2.89, 20.699, 18.454], [4.844, 22.867, 21.38], [2.739, 20.981, 21.113], [4.733, 23.155, 18.63], [2.725, 25.041, 18.458], [4.651, 27.182, 21.361], [2.548, 25.277, 21.127], [4.531, 27.457, 18.639], [2.575, 29.427, 18.471], [4.47, 31.517, 21.314], [2.38, 29.601, 21.161], [4.363, 31.733, 18.623], [2.486, 33.862, 18.438], [4.354, 35.957, 21.193], [2.3, 34.052, 21.155], [4.333, 35.985, 18.488], [3.168, 38.486, 18.143], [5.113, 40.793, 21.134], [2.997, 38.98, 20.874], [5.23, 41.574, 18.482], [3.163, 43.379, 18.439], [5.162, 45.542, 21.315], [3.064, 43.693, 21.095], [5.113, 46.011, 18.589], [3.047, 47.833, 18.459], [5.022, 50.016, 21.359], [2.922, 48.148, 21.11], [4.932, 50.353, 18.615], [3.9, 4.196, 15.543], [1.947, 2.101, 15.53], [0.015, 0.007, 15.553], [3.615, 8.414, 15.529], [1.651, 6.31, 15.555], [3.313, 12.596, 15.539], [1.379, 10.472, 15.556], [3.041, 16.806, 15.539], [1.101, 14.686, 15.555], [2.769, 21.011, 15.537], [0.831, 18.892, 15.557], [2.497, 25.216, 15.536], [0.56, 23.101, 15.558], [2.223, 29.415, 15.534], [0.287, 27.306, 15.558], [4.039, 2.104, 15.639], [2.09, 31.509, 15.635], [0.149, 29.408, 15.639], [3.755, 6.285, 15.606], [1.812, 4.205, 15.616], [3.461, 10.486, 15.632], [1.524, 8.404, 15.591], [3.182, 14.687, 15.641], [1.234, 12.594, 15.628], [2.91, 18.896, 15.64], [0.963, 16.796, 15.638], [2.638, 23.103, 15.639], [0.692, 21.003, 15.636], [2.364, 27.309, 15.637], [0.421, 25.208, 15.637], [1.804, 4.2, 13.504], [4.024, 2.1, 13.504], [2.082, 0.0, 13.504], [1.526, 8.4, 13.504], [3.747, 6.3, 13.504], [1.249, 12.601, 13.504], [3.469, 10.501, 13.504], [0.971, 16.801, 13.504], [3.192, 14.701, 13.504], [0.694, 21.001, 13.504], [2.914, 18.901, 13.504], [0.416, 25.201, 13.504], [2.637, 23.101, 13.504], [0.139, 29.402, 13.504], [2.359, 27.302, 13.504], [1.943, 2.1, 13.496], [0.0, 0.0, 13.496], [2.22, 29.402, 13.496], [1.665, 6.3, 13.496], [3.886, 4.2, 13.496], [1.388, 10.501, 13.496], [3.608, 8.4, 13.496], [1.11, 14.701, 13.496], [3.33, 12.601, 13.496], [0.833, 18.901, 13.496], [3.053, 16.801, 13.496], [0.555, 23.101, 13.496], [2.775, 21.001, 13.496], [0.278, 27.302, 13.496], [2.498, 25.201, 13.496], [3.886, 4.2, 11.364], [1.943, 2.1, 11.364], [0.0, 0.0, 11.364], [3.608, 8.4, 11.364], [1.665, 6.3, 11.364], [3.33, 12.601, 11.364], [1.388, 10.501, 11.364], [3.053, 16.801, 11.364], [1.11, 14.701, 11.364], [2.775, 21.001, 11.364], [0.833, 18.901, 11.364], [2.498, 25.201, 11.364], [0.555, 23.101, 11.364], [2.22, 29.402, 11.364], [0.278, 27.302, 11.364], [4.024, 2.1, 11.378], [2.082, 0.0, 11.378], [0.139, 29.402, 11.378], [3.747, 6.3, 11.378], [1.804, 4.2, 11.378], [3.469, 10.501, 11.378], [1.526, 8.4, 11.378], [3.192, 14.701, 11.378], [1.249, 12.601, 11.378], [2.914, 18.901, 11.378], [0.971, 16.801, 11.378], [2.637, 23.101, 11.378], [0.694, 21.001, 11.378], [2.359, 27.302, 11.378], [0.416, 25.201, 11.378], [1.804, 4.2, 9.259], [4.024, 2.1, 9.259], [2.082, 31.502, 9.259], [1.526, 8.4, 9.259], [3.747, 6.3, 9.259], [1.249, 12.601, 9.259], [3.469, 10.501, 9.259], [0.971, 16.801, 9.259], [3.192, 14.701, 9.259], [0.694, 21.001, 9.259], [2.914, 18.901, 9.259], [0.416, 25.201, 9.259], [2.637, 23.101, 9.259], [0.139, 29.402, 9.259], [2.359, 27.302, 9.259], [1.943, 2.1, 9.251], [0.0, 31.502, 9.251], [2.22, 29.402, 9.251], [1.665, 6.3, 9.251], [3.886, 4.2, 9.251], [1.388, 10.501, 9.251], [3.608, 8.4, 9.251], [1.11, 14.701, 9.251], [3.33, 12.601, 9.251], [0.833, 18.901, 9.251], [3.053, 16.801, 9.251], [0.555, 23.101, 9.251], [2.775, 21.001, 9.251], [0.278, 27.302, 9.251], [2.498, 25.201, 9.251], [3.886, 4.2, 7.248], [1.943, 2.1, 7.248], [4.163, 0.0, 7.248], [3.608, 8.4, 7.248], [1.665, 6.3, 7.248], [3.33, 12.601, 7.248], [1.388, 10.501, 7.248], [3.053, 16.801, 7.248], [1.11, 14.701, 7.248], [2.775, 21.001, 7.248], [0.833, 18.901, 7.248], [2.498, 25.201, 7.248], [0.555, 23.101, 7.248], [2.22, 29.402, 7.248], [0.278, 27.302, 7.248], [4.024, 2.1, 7.077], [2.082, 31.502, 7.077], [0.139, 29.402, 7.077], [3.747, 6.3, 7.077], [1.804, 4.2, 7.077], [3.469, 10.501, 7.077], [1.526, 8.4, 7.077], [3.192, 14.701, 7.077], [1.249, 12.601, 7.077], [2.914, 18.901, 7.077], [0.971, 16.801, 7.077], [2.637, 23.101, 7.077], [0.694, 21.001, 7.077], [2.359, 27.302, 7.077], [0.416, 25.201, 7.077]]}}, {"contact_thickness": "6 planes", "contact_strains": [0.0235, -0.0428], "area_A2": 131.15, "weight": 0.5, "values": {"electron_barrier_eV": 0.045, "hole_barrier_eV": 1.5, "work_function_of_slab_underside_eV": 2.843, "vacuum_level_change_on_adding_sheet_eV": 0.495, "rigid_work_of_separation_J_per_m2": 1.003, "spacing_between_outer_planes_A": 2.838}, "largest_force_eV_per_A": 0.025, "structure_from_learned_potential": {"cell_A": [[4.163, 0.0, 0.0], [0.0, 31.502, 0.0], [0.0, 0.0, 30.608]], "symbols": ["Sn", "Sn", "Se", "Se", "Sn", "Sn", "Se", "Se", "Sn", "Sn", "Se", "Se", "Sn", "Sn", "Se", "Se", "Sn", "Sn", "Se", "Se", "Sn", "Sn", "Se", "Se", "Sn", "Sn", "Se", "Se", "Ti", "Ti", "Ti", "Ti", "Ti", "Ti", "Ti", "Ti", "Ti", "Ti", "Ti", "Ti", "Ti", "Ti", "Ti", "N", "N", "N", "N", "N", "N", "N", "N", "N", "N", "N", "N", "N", "N", "N", "Ti", "Ti", "Ti", "Ti", "Ti", "Ti", "Ti", "Ti", "Ti", "Ti", "Ti", "Ti", "Ti", "Ti", "Ti", "N", "N", "N", "N", "N", "N", "N", "N", "N", "N", "N", "N", "N", "N", "N", "Ti", "Ti", "Ti", "Ti", "Ti", "Ti", "Ti", "Ti", "Ti", "Ti", "Ti", "Ti", "Ti", "Ti", "Ti", "N", "N", "N", "N", "N", "N", "N", "N", "N", "N", "N", "N", "N", "N", "N", "Ti", "Ti", "Ti", "Ti", "Ti", "Ti", "Ti", "Ti", "Ti", "Ti", "Ti", "Ti", "Ti", "Ti", "Ti", "N", "N", "N", "N", "N", "N", "N", "N", "N", "N", "N", "N", "N", "N", "N", "Ti", "Ti", "Ti", "Ti", "Ti", "Ti", "Ti", "Ti", "Ti", "Ti", "Ti", "Ti", "Ti", "Ti", "Ti", "N", "N", "N", "N", "N", "N", "N", "N", "N", "N", "N", "N", "N", "N", "N", "Ti", "Ti", "Ti", "Ti", "Ti", "Ti", "Ti", "Ti", "Ti", "Ti", "Ti", "Ti", "Ti", "Ti", "Ti", "N", "N", "N", "N", "N", "N", "N", "N", "N", "N", "N", "N", "N", "N", "N"], "positions_A": [[4.151, -0.386, 20.635], [6.149, 1.811, 23.551], [4.074, -0.067, 23.325], [6.099, 2.106, 20.82], [4.03, 3.995, 20.644], [6.021, 6.2, 23.553], [3.955, 4.315, 23.336], [5.969, 6.486, 20.829], [3.915, 8.402, 20.67], [5.93, 10.626, 23.57], [3.87, 8.728, 23.36], [5.902, 10.931, 20.859], [3.866, 12.878, 20.709], [5.966, 15.15, 23.608], [3.893, 13.245, 23.389], [6.01, 15.516, 20.913], [4.003, 17.483, 20.766], [6.182, 19.838, 23.577], [4.077, 17.925, 23.412], [6.259, 20.224, 20.868], [4.231, 22.16, 20.723], [6.295, 24.447, 23.539], [4.195, 22.55, 23.384], [6.316, 24.8, 20.806], [4.246, 26.69, 20.653], [6.257, 28.914, 23.535], [4.173, 27.033, 23.332], [6.231, 29.237, 20.799], [3.887, 4.209, 17.611], [1.945, 2.1, 17.639], [-0.004, 0.001, 17.612], [3.614, 8.414, 17.608], [1.672, 6.308, 17.636], [3.34, 12.614, 17.603], [1.398, 10.512, 17.629], [3.056, 16.805, 17.601], [1.119, 14.708, 17.613], [2.768, 20.99, 17.609], [0.83, 18.896, 17.606], [2.491, 25.185, 17.631], [0.544, 23.09, 17.609], [2.217, 29.393, 17.64], [0.269, 27.295, 17.611], [4.026, 2.103, 17.746], [2.079, 31.5, 17.745], [0.135, 29.395, 17.746], [3.754, 6.313, 17.746], [1.808, 4.207, 17.747], [3.48, 10.518, 17.746], [1.537, 8.413, 17.749], [3.2, 14.714, 17.737], [1.263, 12.613, 17.747], [2.911, 18.9, 17.727], [0.979, 16.802, 17.736], [2.624, 23.089, 17.736], [0.687, 20.989, 17.736], [2.35, 27.291, 17.742], [0.408, 25.187, 17.744], [1.804, 4.2, 15.581], [4.024, 2.1, 15.581], [2.082, 0.0, 15.581], [1.526, 8.4, 15.581], [3.747, 6.3, 15.581], [1.249, 12.601, 15.581], [3.469, 10.501, 15.581], [0.971, 16.801, 15.581], [3.192, 14.701, 15.581], [0.694, 21.001, 15.581], [2.914, 18.901, 15.581], [0.416, 25.201, 15.581], [2.637, 23.101, 15.581], [0.139, 29.402, 15.581], [2.359, 27.302, 15.581], [1.943, 2.1, 15.6], [0.0, 0.0, 15.6], [2.22, 29.402, 15.6], [1.665, 6.3, 15.6], [3.886, 4.2, 15.6], [1.388, 10.501, 15.6], [3.608, 8.4, 15.6], [1.11, 14.701, 15.6], [3.33, 12.601, 15.6], [0.833, 18.901, 15.6], [3.053, 16.801, 15.6], [0.555, 23.101, 15.6], [2.775, 21.001, 15.6], [0.278, 27.302, 15.6], [2.498, 25.201, 15.6], [3.886, 4.2, 13.494], [1.943, 2.1, 13.494], [0.0, 0.0, 13.494], [3.608, 8.4, 13.494], [1.665, 6.3, 13.494], [3.33, 12.601, 13.494], [1.388, 10.501, 13.494], [3.053, 16.801, 13.494], [1.11, 14.701, 13.494], [2.775, 21.001, 13.494], [0.833, 18.901, 13.494], [2.498, 25.201, 13.494], [0.555, 23.101, 13.494], [2.22, 29.402, 13.494], [0.278, 27.302, 13.494], [4.024, 2.1, 13.432], [2.082, 0.0, 13.432], [0.139, 29.402, 13.432], [3.747, 6.3, 13.432], [1.804, 4.2, 13.432], [3.469, 10.501, 13.432], [1.526, 8.4, 13.432], [3.192, 14.701, 13.432], [1.249, 12.601, 13.432], [2.914, 18.901, 13.432], [0.971, 16.801, 13.432], [2.637, 23.101, 13.432], [0.694, 21.001, 13.432], [2.359, 27.302, 13.432], [0.416, 25.201, 13.432], [1.804, 4.2, 11.294], [4.024, 2.1, 11.294], [2.082, 31.502, 11.294], [1.526, 8.4, 11.294], [3.747, 6.3, 11.294], [1.249, 12.601, 11.294], [3.469, 10.501, 11.294], [0.971, 16.801, 11.294], [3.192, 14.701, 11.294], [0.694, 21.001, 11.294], [2.914, 18.901, 11.294], [0.416, 25.201, 11.294], [2.637, 23.101, 11.294], [0.139, 29.402, 11.294], [2.359, 27.302, 11.294], [1.943, 2.1, 11.348], [0.0, 31.502, 11.348], [2.22, 29.402, 11.348], [1.665, 6.3, 11.348], [3.886, 4.2, 11.348], [1.388, 10.501, 11.348], [3.608, 8.4, 11.348], [1.11, 14.701, 11.348], [3.33, 12.601, 11.348], [0.833, 18.901, 11.348], [3.053, 16.801, 11.348], [0.555, 23.101, 11.348], [2.775, 21.001, 11.348], [0.278, 27.302, 11.348], [2.498, 25.201, 11.348], [3.886, 4.2, 9.21], [1.943, 2.1, 9.21], [4.163, 0.0, 9.21], [3.608, 8.4, 9.21], [1.665, 6.3, 9.21], [3.33, 12.601, 9.21], [1.388, 10.501, 9.21], [3.053, 16.801, 9.21], [1.11, 14.701, 9.21], [2.775, 21.001, 9.21], [0.833, 18.901, 9.21], [2.498, 25.201, 9.21], [0.555, 23.101, 9.21], [2.22, 29.402, 9.21], [0.278, 27.302, 9.21], [4.024, 2.1, 9.189], [2.082, 31.502, 9.189], [0.139, 29.402, 9.189], [3.747, 6.3, 9.189], [1.804, 4.2, 9.189], [3.469, 10.501, 9.189], [1.526, 8.4, 9.189], [3.192, 14.701, 9.189], [1.249, 12.601, 9.189], [2.914, 18.901, 9.189], [0.971, 16.801, 9.189], [2.637, 23.101, 9.189], [0.694, 21.001, 9.189], [2.359, 27.302, 9.189], [0.416, 25.201, 9.189], [1.804, 4.2, 7.194], [4.024, 2.1, 7.194], [2.082, 0.0, 7.194], [1.526, 8.4, 7.194], [3.747, 6.3, 7.194], [1.249, 12.601, 7.194], [3.469, 10.501, 7.194], [0.971, 16.801, 7.194], [3.192, 14.701, 7.194], [0.694, 21.001, 7.194], [2.914, 18.901, 7.194], [0.416, 25.201, 7.194], [2.637, 23.101, 7.194], [0.139, 29.402, 7.194], [2.359, 27.302, 7.194], [1.943, 2.1, 7.0], [0.0, 0.0, 7.0], [2.22, 29.402, 7.0], [1.665, 6.3, 7.0], [3.886, 4.2, 7.0], [1.388, 10.501, 7.0], [3.608, 8.4, 7.0], [1.11, 14.701, 7.0], [3.33, 12.601, 7.0], [0.833, 18.901, 7.0], [3.053, 16.801, 7.0], [0.555, 23.101, 7.0], [2.775, 21.001, 7.0], [0.278, 27.302, 7.0], [2.498, 25.201, 7.0]]}, "structure_after_dft": {"cell_A": [[4.163, 0.0, 0.0], [0.0, 31.502, 0.0], [0.0, 0.0, 30.608]], "symbols": ["Sn", "Sn", "Se", "Se", "Sn", "Sn", "Se", "Se", "Sn", "Sn", "Se", "Se", "Sn", "Sn", "Se", "Se", "Sn", "Sn", "Se", "Se", "Sn", "Sn", "Se", "Se", "Sn", "Sn", "Se", "Se", "Ti", "Ti", "Ti", "Ti", "Ti", "Ti", "Ti", "Ti", "Ti", "Ti", "Ti", "Ti", "Ti", "Ti", "Ti", "N", "N", "N", "N", "N", "N", "N", "N", "N", "N", "N", "N", "N", "N", "N", "Ti", "Ti", "Ti", "Ti", "Ti", "Ti", "Ti", "Ti", "Ti", "Ti", "Ti", "Ti", "Ti", "Ti", "Ti", "N", "N", "N", "N", "N", "N", "N", "N", "N", "N", "N", "N", "N", "N", "N", "Ti", "Ti", "Ti", "Ti", "Ti", "Ti", "Ti", "Ti", "Ti", "Ti", "Ti", "Ti", "Ti", "Ti", "Ti", "N", "N", "N", "N", "N", "N", "N", "N", "N", "N", "N", "N", "N", "N", "N", "Ti", "Ti", "Ti", "Ti", "Ti", "Ti", "Ti", "Ti", "Ti", "Ti", "Ti", "Ti", "Ti", "Ti", "Ti", "N", "N", "N", "N", "N", "N", "N", "N", "N", "N", "N", "N", "N", "N", "N", "Ti", "Ti", "Ti", "Ti", "Ti", "Ti", "Ti", "Ti", "Ti", "Ti", "Ti", "Ti", "Ti", "Ti", "Ti", "N", "N", "N", "N", "N", "N", "N", "N", "N", "N", "N", "N", "N", "N", "N", "Ti", "Ti", "Ti", "Ti", "Ti", "Ti", "Ti", "Ti", "Ti", "Ti", "Ti", "Ti", "Ti", "Ti", "Ti", "N", "N", "N", "N", "N", "N", "N", "N", "N", "N", "N", "N", "N", "N", "N"], "positions_A": [[4.274, -0.304, 20.539], [6.228, 1.867, 23.469], [4.125, -0.017, 23.202], [6.119, 2.156, 20.71], [4.106, 4.042, 20.546], [6.033, 6.188, 23.45], [3.931, 4.285, 23.218], [5.914, 6.463, 20.721], [3.953, 8.433, 20.554], [5.849, 10.529, 23.399], [3.761, 8.618, 23.245], [5.738, 10.751, 20.703], [3.863, 12.883, 20.513], [5.738, 14.967, 23.271], [3.681, 13.068, 23.23], [5.705, 15.012, 20.56], [4.48, 17.509, 20.23], [6.486, 19.816, 23.211], [4.368, 17.998, 22.946], [6.614, 20.578, 20.556], [4.542, 22.389, 20.52], [6.542, 24.553, 23.406], [4.447, 22.703, 23.176], [6.496, 25.009, 20.674], [4.429, 26.836, 20.545], [6.406, 29.018, 23.453], [4.308, 27.152, 23.198], [6.319, 29.348, 20.697], [3.883, 4.213, 17.598], [1.947, 2.101, 17.619], [-0.006, 0.01, 17.6], [3.609, 8.413, 17.597], [1.673, 6.305, 17.618], [3.334, 12.602, 17.595], [1.401, 10.508, 17.615], [3.037, 16.808, 17.616], [1.121, 14.701, 17.607], [2.768, 20.974, 17.616], [0.846, 18.907, 17.598], [2.49, 25.188, 17.616], [0.54, 23.098, 17.603], [2.219, 29.394, 17.618], [0.267, 27.305, 17.601], [4.025, 2.102, 17.71], [2.08, 31.503, 17.709], [0.135, 29.397, 17.711], [3.751, 6.308, 17.708], [1.808, 4.206, 17.71], [3.478, 10.508, 17.705], [1.536, 8.407, 17.712], [3.201, 14.705, 17.685], [1.262, 12.606, 17.712], [2.914, 18.902, 17.663], [0.979, 16.787, 17.678], [2.622, 23.094, 17.7], [0.686, 20.987, 17.7], [2.351, 27.297, 17.709], [0.408, 25.189, 17.711], [1.804, 4.2, 15.556], [4.024, 2.1, 15.556], [2.082, 0.0, 15.556], [1.526, 8.4, 15.556], [3.747, 6.3, 15.556], [1.249, 12.601, 15.556], [3.469, 10.501, 15.556], [0.971, 16.801, 15.556], [3.192, 14.701, 15.556], [0.694, 21.001, 15.556], [2.914, 18.901, 15.556], [0.416, 25.201, 15.556], [2.637, 23.101, 15.556], [0.139, 29.402, 15.556], [2.359, 27.302, 15.556], [1.943, 2.1, 15.588], [0.0, 0.0, 15.588], [2.22, 29.402, 15.588], [1.665, 6.3, 15.588], [3.886, 4.2, 15.588], [1.388, 10.501, 15.588], [3.608, 8.4, 15.588], [1.11, 14.701, 15.588], [3.33, 12.601, 15.588], [0.833, 18.901, 15.588], [3.053, 16.801, 15.588], [0.555, 23.101, 15.588], [2.775, 21.001, 15.588], [0.278, 27.302, 15.588], [2.498, 25.201, 15.588], [3.886, 4.2, 13.479], [1.943, 2.1, 13.479], [0.0, 0.0, 13.479], [3.608, 8.4, 13.479], [1.665, 6.3, 13.479], [3.33, 12.601, 13.479], [1.388, 10.501, 13.479], [3.053, 16.801, 13.479], [1.11, 14.701, 13.479], [2.775, 21.001, 13.479], [0.833, 18.901, 13.479], [2.498, 25.201, 13.479], [0.555, 23.101, 13.479], [2.22, 29.402, 13.479], [0.278, 27.302, 13.479], [4.024, 2.1, 13.432], [2.082, 0.0, 13.432], [0.139, 29.402, 13.432], [3.747, 6.3, 13.432], [1.804, 4.2, 13.432], [3.469, 10.501, 13.432], [1.526, 8.4, 13.432], [3.192, 14.701, 13.432], [1.249, 12.601, 13.432], [2.914, 18.901, 13.432], [0.971, 16.801, 13.432], [2.637, 23.101, 13.432], [0.694, 21.001, 13.432], [2.359, 27.302, 13.432], [0.416, 25.201, 13.432], [1.804, 4.2, 11.306], [4.024, 2.1, 11.306], [2.082, 31.502, 11.306], [1.526, 8.4, 11.306], [3.747, 6.3, 11.306], [1.249, 12.601, 11.306], [3.469, 10.501, 11.306], [0.971, 16.801, 11.306], [3.192, 14.701, 11.306], [0.694, 21.001, 11.306], [2.914, 18.901, 11.306], [0.416, 25.201, 11.306], [2.637, 23.101, 11.306], [0.139, 29.402, 11.306], [2.359, 27.302, 11.306], [1.943, 2.1, 11.363], [0.0, 31.502, 11.363], [2.22, 29.402, 11.363], [1.665, 6.3, 11.363], [3.886, 4.2, 11.363], [1.388, 10.501, 11.363], [3.608, 8.4, 11.363], [1.11, 14.701, 11.363], [3.33, 12.601, 11.363], [0.833, 18.901, 11.363], [3.053, 16.801, 11.363], [0.555, 23.101, 11.363], [2.775, 21.001, 11.363], [0.278, 27.302, 11.363], [2.498, 25.201, 11.363], [3.886, 4.2, 9.252], [1.943, 2.1, 9.252], [4.163, 0.0, 9.252], [3.608, 8.4, 9.252], [1.665, 6.3, 9.252], [3.33, 12.601, 9.252], [1.388, 10.501, 9.252], [3.053, 16.801, 9.252], [1.11, 14.701, 9.252], [2.775, 21.001, 9.252], [0.833, 18.901, 9.252], [2.498, 25.201, 9.252], [0.555, 23.101, 9.252], [2.22, 29.402, 9.252], [0.278, 27.302, 9.252], [4.024, 2.1, 9.204], [2.082, 31.502, 9.204], [0.139, 29.402, 9.204], [3.747, 6.3, 9.204], [1.804, 4.2, 9.204], [3.469, 10.501, 9.204], [1.526, 8.4, 9.204], [3.192, 14.701, 9.204], [1.249, 12.601, 9.204], [2.914, 18.901, 9.204], [0.971, 16.801, 9.204], [2.637, 23.101, 9.204], [0.694, 21.001, 9.204], [2.359, 27.302, 9.204], [0.416, 25.201, 9.204], [1.804, 4.2, 7.225], [4.024, 2.1, 7.225], [2.082, 0.0, 7.225], [1.526, 8.4, 7.225], [3.747, 6.3, 7.225], [1.249, 12.601, 7.225], [3.469, 10.501, 7.225], [0.971, 16.801, 7.225], [3.192, 14.701, 7.225], [0.694, 21.001, 7.225], [2.914, 18.901, 7.225], [0.416, 25.201, 7.225], [2.637, 23.101, 7.225], [0.139, 29.402, 7.225], [2.359, 27.302, 7.225], [1.943, 2.1, 7.049], [0.0, 0.0, 7.049], [2.22, 29.402, 7.049], [1.665, 6.3, 7.049], [3.886, 4.2, 7.049], [1.388, 10.501, 7.049], [3.608, 8.4, 7.049], [1.11, 14.701, 7.049], [3.33, 12.601, 7.049], [0.833, 18.901, 7.049], [3.053, 16.801, 7.049], [0.555, 23.101, 7.049], [2.775, 21.001, 7.049], [0.278, 27.302, 7.049], [2.498, 25.201, 7.049]]}}], "notes_on_the_results": {"notes": ["in the slab's own method the sheet's conduction edge lies at −0.03 eV from the Fermi level, so with 0.1 eV of smearing electrons enter that band and hold the Fermi level there; the electron barrier uses HSE06's edge with its spin–orbit shift, which lies at +0.06 eV from that one", "a bond in the sheet has changed by over 10%, so the barriers only say where the free sheet's edges would lie"]}, "run_times": ["starting structure from the learned potential PET-MAD, 2 runs (178 to 208 atoms): 71 to 95 s each on 16 vCPUs (AMD EPYC).", "r²SCAN+rVV10 relaxation in our DFT code, 2 runs (178 to 208 atoms): 3,507 to 3,759 s each on 60 vCPUs (AMD EPYC).", "r²SCAN+rVV10 single point in our DFT code, 2 runs (178 to 208 atoms): 638 to 897 s each on 60 vCPUs (AMD EPYC, Intel Xeon).", "r²SCAN+rVV10 single points on the whole and its two parts in our DFT code, 2 runs (178 to 208 atoms): 803 to 982 s each on 60 vCPUs (AMD EPYC)."]}